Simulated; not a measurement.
{"formula": "KNbCl6", "space_group": "C2/c", "property": "spin–orbit splittings at the band edges", "method": {"name": "r²SCAN with spin–orbit coupling", "program": "dft", "known_error": "In our tests on 11 semiconductors with no atom heavier than tellurium, r²SCAN's split-off energies were typically 5% under the measured ones (in Carrier and Wei, arXiv:cond-mat/0403409), while its gaps are usually too narrow, and its spin splittings have had only one test against measurement (Sakano et al., arXiv:1205.3005)."}, "notes": ["The bands, and so the gap, were made self-consistent with spin–orbit coupling, with no atom moved.", "The crystal has an inversion, which with time reversal keeps every level twofold, so no band's spins are split.", "Coordinates of k are in the reciprocal axes of the conventional cell.", "The remaining notes are on the crystal's structure and ground state.", "The gap of a halide in r²SCAN+rVV10 is typically 25 to 35% too narrow, by our tests."], "structure": {"cell": {"a": 11.72, "b": 6.1, "c": 11.819, "beta": 101.79}, "sites": [["K", "4e", 0, 0.0901, 0.25], ["Nb", "4c", 0.25, 0.25, 0], ["Cl", "8f", 0.0759, 0.4049, 0.8934], ["Cl", "8f", 0.1447, 0.0662, 0.5319], ["Cl", "8f", 0.2135, 0.4081, 0.1717]], "relaxed_in": "r²SCAN+rVV10", "starting_structure": "a guess, made by putting other elements into another crystal's structure, and relaxing or resizing it with learned potentials"}, "values": {"r²SCAN_gap_without_the_coupling_eV": 2.44, "r²SCAN_gap_with_the_coupling_eV": 2.43, "valence_top_at": "near k = (0.12, 0.18, −0.42)", "conduction_bottom_at": "zone-boundary point k = (0.5, 0.5, −0.5)", "valence_spin_splitting_meV": 0, "valence_spin_splitting_coefficient_α_eV_Å": 0, "conduction_spin_splitting_meV": 0, "conduction_spin_splitting_coefficient_α_eV_Å": 0}, "ground_state": {"method": "r²SCAN+rVV10", "program": "dft", "energy_above_hull_meV_per_atom": 0, "magnetic_order": "none"}, "notes_on_the_results": {"notes": ["Without the coupling, neither edge is a threefold level that lies clear of the other bands, so no split-off energy is given."]}, "run_times": {"this_property": ["r²SCAN single point (16 atoms, 24 k-points): 16 s on 4 vCPUs (Intel Xeon).", "r²SCAN single point (16 atoms, 98 k-points): 7 s on 16 vCPUs (Intel Xeon).", "r²SCAN single point with band energies, 3 runs (16 atoms, 24 k-points): from 9 s (bands at 39 k-points) to 26 s (bands at 30 k-points) on 16 vCPUs (Intel Xeon), summing to 51 s.", "r²SCAN+SOC single point with band energies (16 atoms, 24 k-points, with a search for the band edges over many further k-points): 13 s on 16 vCPUs (Intel Xeon).", "Together these used 20 vCPU-minutes."]}}